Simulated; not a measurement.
{"formula": "BaCa2Bi2O7", "space_group": "I4/mmm", "property": "lattice thermal conductivity", "of": {"temperature_K": 300}, "method": {"name": "harmonic phonons by finite displacements in r²SCAN", "program": "Our DFT code for the forces and phonopy 4.13 for the interpolation, with our own scripts for the force constants and sums", "known_error": "In our tests of r²SCAN, 11 of 136 crystals with a measured structure had an imaginary mode, and in 7 crystals whose lowest mode was at 20i to 73i cm⁻¹, VASP's lay within 9 cm⁻¹ of it."}, "notes": ["The electrons are smeared by 0.15 eV, which weakens any anomaly that comes from the Fermi surface.", "In a metal an imaginary mode can depend on the functional: in our test on a compound without moments, one of about 70i cm⁻¹ in r²SCAN was a real 75 in PBEsol.", "The k-points can move a metal's low modes far: in our tests a denser mesh raised one by half in one metal, and made a large imaginary one real in another.", "Wavevectors q are in the reciprocal axes of the conventional cell.", "The vibrations are calculated without spin–orbit coupling, which can shift them with such heavy atoms."], "caution": "Some of these results are doubtful; see the notes after them.", "values": {"conductivity_W_per_m_K": null}, "structure": {"cell": {"a": 4.508, "c": 18.85}, "sites": [["Ba", "2a", 0, 0, 0], ["Ca", "4d", 0, 0.5, 0.25], ["Bi", "4e", 0, 0, 0.3867], ["O", "2b", 0, 0, 0.5], ["O", "4e", 0, 0, 0.2686], ["O", "8g", 0, 0.5, 0.1162]], "relaxed_in": "r²SCAN", "starting_structure": "a calculated one from the Alexandria database"}, "ground_state": {"method": "r²SCAN", "program": "our DFT code", "energy_above_hull_meV_per_atom": 102, "magnetic_order": "none"}, "notes_on_the_results": {"notes": ["No conductivity was calculated, since the Boltzmann equation needs every phonon to be real.", "The imaginary modes weren't calculated again with more k-points, although too few can make one where the bands are steep.", "There are imaginary modes at 2 of the 4 wavevectors that were calculated. The lowest calculated mode is 397i cm⁻¹ at q = (1/2, 1/2, 0). It has 100% of its kinetic energy on O. O moves furthest. So the crystal, as calculated, would distort at 0 K.", "The remaining notes are on the crystal's structure and ground state.", "The crystal's relaxation began in space group Imm2 with 12 atoms in the primitive cell, and ended within 0.03 Å of the higher symmetry of space group I4/mmm.", "By the formula's charges, its Bi has a partly filled s shell, so in the real crystal those ions may split into two valences and open a gap. In our tests BaBiO₃, SrBiO₃ and BiO₂ were metals with one Bi site, but had gaps in lower forms with two."]}, "run_times": {"this_property": ["Our DFT code, r²SCAN single point (12 atoms, 512 k-points): 30 s on 4 vCPUs (Intel Xeon).", "Our DFT code, r²SCAN single point, 36 runs: from 19 s (12 atoms, 512 k-points) to 77 s (24 atoms, 256 k-points) on 16 vCPUs, summing to 26 min.", "phonopy, phonon spectrum and thermal properties from given force constants (12 atoms): 2 s on 4 vCPUs (AMD EPYC).", "phonopy, phonon density of states from given force constants (12 atoms): 2 s on 4 vCPUs (AMD EPYC).", "Together these used 7.0 vCPU-hours."]}}